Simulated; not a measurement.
{"formula": "Au", "space_group": "P6_3/mmc", "property": "surface energy and work function", "of": {"face": "(0 0 0 1)", "termination": "Au, with Au at 2.43 Å beneath it as cut"}, "method": {"name": "r²SCAN on a slab", "program": "dft", "known_error": "In our r²SCAN tests, work functions were 0.2 eV too low on average and up to 0.7 (37 faces of 16 crystals), and five elements' mean surface energies within 21% of measurement; compounds' are untested."}, "notes": ["The surface stress is rough: in our test on one face of a metal, it went from 0.8 to 1.9 N/m with the mesh and the thickness.", "The cut breaks 41.6 Au–Au (2.95 Å) bonds per nm², for the two new faces together.", "The slab is bare and stoichiometric. A learned potential (PET-OMat) chose its cut and starting positions, from which r²SCAN relaxed it. A reconstruction may have been missed, and no other thickness was tried.", "The values leave out spin–orbit coupling."], "values": {"surface_energy_J_per_m2": 0.85, "work_function_eV": 5.22, "tensile_surface_stress_averaged_over_directions_N_per_m": 2.6, "outer_atoms_move_out_from_slab_middle_A": {"Au": 0.0}}, "measured": ["Measured on Au (Fm-3m): mean surface energy 1.39 J/m² (at melting point).", "Measured on Au (fcc, Fm-3m): mean surface energy 1.4 J/m².", "Measured on Au (fcc, Fm-3m): mean surface energy 1.4 J/m² (solid surface tension).", "Measured on Au (phase not stated): work function 4.89 eV (average of literature values).", "Measured on Au (Fm-3m): work function 5.1 eV (approximate).", "Measured on Au (phase not stated): work function 5.1 eV (clean surface in vacuum)."], "structure": {"cell": {"a": 2.887, "c": 4.868}, "sites": [["Au", "2c", "1/3", "2/3", 0.25]], "relaxed_in": "r²SCAN", "starting_structure": "a calculated one from the Open Quantum Materials Database", "slab": {"atoms": 6, "thickness_A": 14.6, "surface_cell": {"a": 2.89, "b": 2.89, "gamma": 120.0}}}, "ground_state": {"method": "r²SCAN", "program": "dft", "energy_above_hull_meV_per_atom": 4, "magnetic_order": "none"}, "notes_on_the_results": {"notes": ["The remaining notes are on the crystal's structure and ground state.", "r²SCAN puts another form of this element lower, and its energy above the hull is measured from that."]}, "run_times": {"this_property": ["The learned potential PET-OMat, first guess at the structure, which DFT may not use (2 atoms): 7 s on 4 vCPUs (Intel Xeon).", "The learned potential PET-OMat, screening and relaxations of candidate slabs, 3 runs (at most 112 atoms): from 25 s (1 face) to 80 s (12 faces) on 16 vCPUs (Intel Xeon), summing to 2.3 min.", "r²SCAN relaxation in a fixed cell (6 atoms, 169 k-points, cell with vacuum, 4 steps): 10 s on 4 vCPUs (Intel Xeon).", "r²SCAN relaxation in a fixed cell, 2 runs (cell with vacuum): 14 s (12 atoms, 104 k-points, 3 steps) and 35 s (14 atoms, 91 k-points, 4 steps) on 16 vCPUs (Intel Xeon).", "r²SCAN single point, 4 runs: from 8 s (2 atoms, 5,054 k-points) to 54 s (2 atoms, 5,700 k-points) on 4 vCPUs (Intel Xeon), summing to 1.8 min.", "r²SCAN single point, 2 runs (cell with vacuum): 16 s (12 atoms, 228 k-points) and 47 s (14 atoms, 190 k-points) on 16 vCPUs (Intel Xeon).", "Together these used 74 vCPU-minutes.", "These runs were for 3 cuts of its faces together."]}}